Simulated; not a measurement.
{"formula": "SnIrTe", "space_group": "P2_1", "property": "orbital make-up of the electronic states", "method": {"name": "r²SCAN, with Löwdin's projections of the states", "program": "our DFT code", "known_error": "In our tests on 61 crystals, our DFT code and VASP agreed within 0.05 eV on a centre and 1 point on a share nine times in ten, but another choice of orbitals often changes a share by 10 to 60% of itself, and typically moves a centre by 0.1 eV, or by 0.3 for an early metal's d and 0.7 for a metal's p."}, "notes": ["Our DFT code projects the states on free atoms' orbitals, made orthogonal by Löwdin's method, and our own script averages over energy, so counts and shares are approximate.", "A shell's centre is the mean energy of the middle 80% of its filled states, over all its element's atoms, and its marks are the means around their 10% and 90% points. Its count includes its share of the bonds, so a formally empty shell has one too.", "Energies are from the valence-band top, and states are counted down to −12 eV, or −17 for Sn 5s, Sn 5p, Te 5s and Te 5p. A shell may have gaps between its marks, so its centre is a mean and needn't be a level. Weight in a distant band can pull a mark far out, and the centre too.", "The shares of the highest filled and the lowest empty state are means over any states that are degenerate with them. Those within 0.3 eV can differ, since a flatter band nearby can outweigh that state.", "The rest of the states lies in shells that aren't named, such as most elements' outer s, or in no orbital, as between the atoms. Most metals' empty p shells aren't projected on, so their neighbours' counts and shares take in part of that weight.", "These states are calculated without spin–orbit coupling, which would split Ir 5d, Sn 5p and Te 5p.", "The remaining notes are on the crystal's structure and ground state.", "With spin–orbit coupling a gap in r²SCAN is usually too narrow, so it needn't be nearer the real one than the gap without."], "caution": "The crystal's structure or ground state is in some doubt; see the notes after the results.", "structure": {"cell": {"a": 6.708, "b": 6.606, "c": 6.804, "beta": 115.21}, "sites": [["Sn", "2a", 0.1429, 0, 0.1324], ["Sn", "2a", 0.352, 0.4944, 0.4219], ["Ir", "2a", 0.2652, 0.1446, 0.5452], ["Ir", "2a", 0.2793, 0.6477, 0.0387], ["Te", "2a", 0.1496, 0.7702, 0.6282], ["Te", "2a", 0.3414, 0.2757, 0.9317]], "relaxed_in": "r²SCAN", "starting_structure": "a calculated one from the Alexandria database"}, "values": {"filled_shells": {"Sn 5s": {"electrons_per_atom": 1.5, "centre_eV": -7.09, "lower_mark_eV": -9.1, "upper_mark_eV": -3.0}, "Sn 5p": {"electrons_per_atom": 2.5, "centre_eV": -3.01, "lower_mark_eV": -7.9, "upper_mark_eV": -0.7}, "Ir 5d": {"electrons_per_atom": 8.1, "centre_eV": -2.78, "lower_mark_eV": -5.1, "upper_mark_eV": -1.2}, "Te 5s": {"electrons_per_atom": 1.8, "centre_eV": -12.01, "lower_mark_eV": -13.1, "upper_mark_eV": -6.7}, "Te 5p": {"electrons_per_atom": 4.0, "centre_eV": -3.85, "lower_mark_eV": -6.6, "upper_mark_eV": -0.9}}, "shares_within_0.3_eV_of_the_valence_band_top_percent": {"Te 5p": 35, "Sn 5p": 30, "Ir 5d": 26, "Sn 5s": 2, "Te 5s": 1, "the rest": 6}, "shares_within_0.3_eV_of_the_conduction_band_bottom_percent": {"Ir 5d": 48, "Te 5p": 26, "Sn 5p": 14, "Te 5s": 4, "Sn 5s": 3, "the rest": 5}, "shares_of_the_highest_filled_state_percent": {"Te 5p": 46, "Sn 5p": 33, "Ir 5d": 11, "Sn 5s": 4, "Te 5s": 1, "the rest": 5}, "shares_of_the_lowest_empty_state_percent": {"Ir 5d": 53, "Te 5p": 19, "Sn 5p": 15, "Te 5s": 8, "the rest": 4}}, "ground_state": {"method": "r²SCAN", "program": "our DFT code", "energy_above_hull_meV_per_atom": 17, "magnetic_order": "none"}, "notes_on_the_results": {"notes": ["The remaining notes are on the crystal's structure and ground state.", "Another structure of this formula, one from Alexandria in space group P2_1/c, lies 15 meV per atom below the crystal.", "Without spin–orbit coupling, a narrow gap in r²SCAN of a compound of Sb, Te, Hg or Tl can be too wide as well as too narrow."]}, "run_times": {"this_property": ["Our DFT code, r²SCAN single point with density of states (12 atoms, 5×5×5 k-mesh, 9×9×9 k-mesh for the density of states): 76 s on 16 vCPUs (AMD EPYC)."]}}